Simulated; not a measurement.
{"formula": "V2FePd5", "space_group": "Pbam", "property": "plasma frequency and Fermi velocity", "method": {"name": "r²SCAN", "program": "The DFT code and BoltzTraP2 26.3.1", "known_error": "In our tests on 28 metals, its plasma frequencies missed the measured ones by 13% in the median and were mostly too high, most of all in the magnets Fe and FeSn, at 1.7 and 2.6 times the measured."}, "notes": ["BoltzTraP2 interpolated the bands from 414 irreducible k-points. The sums over the Fermi surface are at 300 K, without spin–orbit coupling. The plasma frequency is Drude's, unscreened. All electrons are taken to have one mean free path λ, which isn't calculated. Correlations that make electrons heavier are left out.", "These are the figures of the magnetic order that is given, and can change much with that order.", "The remaining notes are on the crystal's structure and ground state.", "r²SCAN puts the magnetic metals Cr, Fe and Co too low in energy beside many of their compounds, so one that has been made can seem unstable, most of all where that element is among its competing phases.", "r²SCAN can give a metal moments that are too large, or that the real one lacks, and can choose the wrong order."], "structure": {"cell": {"a": 5.463, "b": 10.937, "c": 3.836}, "sites": [["V", "4g", 0.2469, 0.125, 0], ["Fe", "2b", 0, 0, 0.5], ["Pd", "2d", 0, 0.5, 0.5], ["Pd", "4g", 0.2409, 0.8807, 0], ["Pd", "4h", 0.009, 0.2459, 0.5]], "relaxed_in": "r²SCAN", "starting_structure": "a calculated one from the Alexandria database"}, "values": {"plasma_frequency_eV": 3.09, "rms_fermi_velocity_1e5_m_per_s": 2.83, "resistivity_times_mean_free_path_1e-16_ohm_m2": 19.6, "lowest_plasma_frequency_eV": 2.89, "highest_plasma_frequency_eV": 3.34, "resistivity_times_mean_free_path_along_best_axis_1e-16_ohm_m2": 16.1, "resistivity_times_mean_free_path_along_worst_axis_1e-16_ohm_m2": 26.1, "spin_polarisation_of_current_percent": -35}, "ground_state": {"method": "r²SCAN", "program": "dft", "energy_above_hull_meV_per_atom": 9, "magnetic_order": "ferrimagnetic"}, "notes_on_the_results": {"notes": ["The plasma frequency is 3.34 eV along a, 3.03 along c and 2.89 along b, with a root mean square of 3.09.", "The resistivity times λ is 16.1 × 10⁻¹⁶ Ω m² along a, 19.1 along c and 26.1 along b, with a harmonic mean of 19.6.", "The mean plasma frequency is 1.77 eV for the majority spin and 2.54 eV for the minority spin, which add in squares. In these sums the two spins have 0.58 and 0.08 states per eV and atom, with root-mean-square velocities of 1.72 and 6.76 × 10⁵ m/s. With one relaxation time, the current's spin polarisation is 35%, in favour of the minority spin."]}, "run_times": {"this_property": ["r²SCAN single point with band energies, 8 runs (16 atoms, 420 k-points, spin-polarised): from 40 s (bands at 70 k-points) to 1.8 min (bands at 160 k-points) on 16 vCPUs, summing to 10 min.", "BoltzTraP2, band interpolation and Boltzmann transport, 3 runs (16 atoms): from 11 s (21 bands, 165 irreducible k-points) to 13 s (22 bands, 414 irreducible k-points) on 4 vCPUs (Intel Xeon), summing to 36 s.", "Together these used 2.7 vCPU-hours."]}}